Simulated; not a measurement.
{"formula": "Ti19O30", "space_group": "P1", "property": "relaxed structure and formation energy", "method": {"name": "r²SCAN+U (U = 1.4 eV on Ti)", "program": "dft", "known_error": "On oxides and halides with a U in our tests, it missed measured formation enthalpies by 0.03 eV per atom and volumes by 1% on average. Its competing phases and elements may have used any of our builds. Put on one zero, their energies agreed within 0.13 meV per atom in nine of ten, but about one magnetic run in fifty ended in another state."}, "notes": ["A learned potential took the relaxation's first steps, and DFT finished it. No distortion of lower symmetry was looked for, except any that an order of spins or orbitals brings, so the crystal may be unstable against one.", "The hull is built from a list of measured and predicted phases of these elements, in the same method. Most of those were relaxed by a learned potential and then loosely by DFT, which in a few left the potential's cell as it was.", "The energies of the metals with a U, and of O₂, F₂ and Cl₂, each have a shift that is fitted to measured formation enthalpies.", "A label such as Ti1 counts that element's sites, in the structure's order.", "The formation energy is relative to Ti's fitted energy and O₂'s fitted energy.", "Our list of phases has no other structure of this formula, so none was compared.", "The relaxed crystal is itself among the listed phases, one from the Materials Project.", "In our tests on six oxides and oxyhalides of Ti or V with one d electron, the gap in r²SCAN with a U was 0.1 to 0.7 eV too narrow in three, but about 0.8 too wide in the three whose measured gaps are only 0.1 to 0.2 eV.", "r²SCAN+U can choose the wrong magnetic order, or give one to a crystal that really has none.", "A U can give moments to a compound with one d electron that really has none, as it does the metal SrVO₃, and VO₂, whose ions really pair."], "caution": "Some of these results are doubtful; see the notes after them.", "values": {"formation_energy_eV_per_atom": -3.155, "energy_above_hull_meV_per_atom": 27, "band_gap_eV": 0.77, "density_g_per_cm3": 4.33, "volume_Å3_per_atom": 10.88, "magnetic_order": "antiferromagnetic", "kind_of_order_is_decided_in_this_method": false, "net_moment_μB_per_formula_unit": 0.0, "dimensions_of_bonding": 3, "is_polar": true, "nearest_neighbours_Å": {"Ti–O": 1.81}, "neighbours": {"Ti1, Ti7 and Ti15": "6 O at 1.81 to 2.29 Å [TiO₆ octahedron, uneven bonds, angles 73 to 106°]", "Ti2, Ti3, Ti4, Ti8, Ti9, Ti11, Ti12, Ti13, Ti16, Ti17 and Ti19": "6 O at 1.85 to 2.18 Å [TiO₆ octahedron, uneven bonds, angles 78 to 107°]", "Ti5, Ti6, Ti10, Ti14 and Ti18": "6 O at 1.93 to 2.20 Å [TiO₆ octahedron, uneven bonds, angles 79 to 108°]", "O1, O5, O6, O7, O8, O9, O10, O12, O13, O15, O18, O20, O21, O22, O25, O26, O27, O28 and O30": "4 Ti at 1.92 to 2.29 Å", "O2, O3, O16, O17, O19 and O29": "3 Ti at 1.81 to 2.09 Å", "O4 and O14": "4 Ti at 1.96 to 2.16 Å", "O11, O23 and O24": "4 Ti at 1.93 to 2.12 Å"}, "shortest_distances_of_other_pairs_Å": {"Ti–Ti": 2.76}, "lowest_mixture_of_other_formulas": [{"formula": "Ti2O3", "space_group": "Immm", "share_of_atoms": 0.51, "formation_energy_eV_per_atom": -3.146, "structure_is_from": "OQMD"}, {"formula": "Ti3O5", "space_group": "Cmc2_1", "share_of_atoms": 0.49, "formation_energy_eV_per_atom": -3.22, "structure_is_from": "our own calculations"}], "energy_above_that_mixture_meV_per_atom": 27}, "structure": {"cell": {"a": 5.141, "b": 5.526, "c": 21.278, "alpha": 94.79, "beta": 90.14, "gamma": 117.64}, "sites": [["Ti", "1a", 0, 0, 0], ["Ti", "1a", 0.0217, 0.0547, 0.8673], ["Ti", "1a", 0.0966, 0.1979, 0.3026], ["Ti", "1a", 0.1179, 0.2367, 0.1593], ["Ti", "1a", 0.2021, 0.4253, 0.6045], ["Ti", "1a", 0.2187, 0.4476, 0.4633], ["Ti", "1a", 0.3217, 0.6347, 0.7732], ["Ti", "1a", 0.4002, 0.8054, 0.2008], ["Ti", "1a", 0.41, 0.8227, 0.0562], ["Ti", "1a", 0.5042, 1.0144, 0.5029], ["Ti", "1a", 0.512, 0.0391, 0.3624], ["Ti", "1a", 0.6092, 0.197, 0.8027], ["Ti", "1a", 0.6229, 0.2565, 0.6643], ["Ti", "1a", 0.7016, 0.3976, 0.1011], ["Ti", "1a", 0.7189, 0.4468, 0.9551], ["Ti", "1a", 0.792, 0.6074, 0.4001], ["Ti", "1a", 0.8069, 0.6331, 0.2604], ["Ti", "1a", 0.9061, 0.82, 0.7059], ["Ti", "1a", 0.9159, 0.8549, 0.5658], ["O", "1a", -0.0234, 0.6485, 0.0394], ["O", "1a", -0.0041, 0.7689, 0.9226], ["O", "1a", 0.0459, 0.3706, 0.8157], ["O", "1a", 0.0716, 0.5394, 0.6884], ["O", "1a", 0.1663, 0.9156, 0.7846], ["O", "1a", 0.1853, 0.6706, 0.5468], ["O", "1a", 0.1983, 0.0929, 0.6464], ["O", "1a", 0.2409, 0.7915, 0.4194], ["O", "1a", 0.2471, 0.182, 0.522], ["O", "1a", 0.2566, 0.9048, 0.2793], ["O", "1a", 0.3479, 0.3205, 0.3809], ["O", "1a", 0.3778, 0.0505, 0.1382], ["O", "1a", 0.3891, 0.4621, 0.2434], ["O", "1a", 0.4266, 0.1796, 0.0182], ["O", "1a", 0.4328, 0.5781, 0.1226], ["O", "1a", 0.4686, 0.2808, 0.8826], ["O", "1a", 0.5651, 0.7021, 0.9895], ["O", "1a", 0.5681, 0.4692, 0.7456], ["O", "1a", 0.6168, 0.8629, 0.836], ["O", "1a", 0.6538, 0.6021, 0.6213], ["O", "1a", 0.6458, 0.9863, 0.7197], ["O", "1a", 0.6591, 0.7317, 0.4827], ["O", "1a", 0.7633, 0.1401, 0.5842], ["O", "1a", 0.776, 0.8564, 0.3438], ["O", "1a", 0.7956, 0.2828, 0.4438], ["O", "1a", 0.848, 0.9959, 0.2191], ["O", "1a", 0.8283, 0.3671, 0.319], ["O", "1a", 0.8693, 0.112, 0.0776], ["O", "1a", 0.9292, 0.2292, 0.9483], ["O", "1a", 0.9446, 0.5194, 0.1788]], "relaxed_in": "r²SCAN+U (U = 1.4 eV on Ti)", "before_relaxation": {"source": "a calculated one from the Materials Project", "space_group": "P1", "cell": {"a": 5.078, "b": 5.46, "c": 21.051, "alpha": 94.43, "beta": 90.02, "gamma": 117.66}, "sites": [["Ti", "1a", 0, 0, 0], ["Ti", "1a", 0.0268, 0.0768, 0.8673], ["Ti", "1a", 0.1002, 0.2001, 0.3011], ["Ti", "1a", 0.1336, 0.2653, 0.1624], ["Ti", "1a", 0.2024, 0.402, 0.6035], ["Ti", "1a", 0.2341, 0.4658, 0.4639], ["Ti", "1a", 0.333, 0.6593, 0.7696], ["Ti", "1a", 0.399, 0.8024, 0.2007], ["Ti", "1a", 0.4335, 0.8526, 0.0601], ["Ti", "1a", 0.4999, 0.9986, 0.5018], ["Ti", "1a", 0.534, 0.0669, 0.3633], ["Ti", "1a", 0.6043, 0.2021, 0.8021], ["Ti", "1a", 0.6346, 0.2644, 0.6634], ["Ti", "1a", 0.7009, 0.4004, 0.0987], ["Ti", "1a", 0.7306, 0.4681, 0.956], ["Ti", "1a", 0.7999, 0.5987, 0.4013], ["Ti", "1a", 0.8327, 0.6664, 0.2623], ["Ti", "1a", 0.9038, 0.8034, 0.7037], ["Ti", "1a", 0.9336, 0.8656, 0.564], ["O", "1a", 0.0011, 0.6662, 0.0434], ["O", "1a", 0.0181, 0.8007, 0.9177], ["O", "1a", 0.0282, 0.3885, 0.8154], ["O", "1a", 0.0822, 0.5328, 0.6836], ["O", "1a", 0.1577, 0.9407, 0.7827], ["O", "1a", 0.1792, 0.6697, 0.5457], ["O", "1a", 0.1926, 0.0686, 0.6454], ["O", "1a", 0.2416, 0.7953, 0.4198], ["O", "1a", 0.2554, 0.1957, 0.5204], ["O", "1a", 0.2809, 0.9338, 0.2824], ["O", "1a", 0.3517, 0.3325, 0.3825], ["O", "1a", 0.3825, 0.072, 0.1439], ["O", "1a", 0.391, 0.4714, 0.2447], ["O", "1a", 0.4404, 0.1863, 0.0185], ["O", "1a", 0.4596, 0.5971, 0.1205], ["O", "1a", 0.4748, 0.3064, 0.8804], ["O", "1a", 0.5657, 0.7126, 0.9911], ["O", "1a", 0.5793, 0.4694, 0.7442], ["O", "1a", 0.6244, 0.879, 0.8372], ["O", "1a", 0.6449, 0.5964, 0.6202], ["O", "1a", 0.6448, 0.9896, 0.7181], ["O", "1a", 0.6819, 0.7321, 0.4825], ["O", "1a", 0.7547, 0.1336, 0.5822], ["O", "1a", 0.7787, 0.8698, 0.3449], ["O", "1a", 0.7927, 0.2694, 0.4452], ["O", "1a", 0.8412, 0.9975, 0.2195], ["O", "1a", 0.8551, 0.3965, 0.3193], ["O", "1a", 0.8817, 0.1335, 0.0823], ["O", "1a", 0.9497, 0.2488, 0.9463], ["O", "1a", 0.9519, 0.5339, 0.1816]]}}, "notes_on_the_results": {"notes": ["Through its 6 O, each Ti shares a face with 0 to 1 Ti, edges with 1 to 3 Ti, and corners with 6 to 9 Ti (Ti–O–Ti 115 to 151°).", "The Ti₃O₅ in the mixture lies 24 meV per atom below a measured form, which is in space group C2/m (COD 2310725).", "The magnetic order is undecided, since the lowest states are too close to rank with confidence.", "Against the structure on which the magnetic orders were first compared, the lowest one's relaxation shifts atoms by up to 0.08 Å.", "Occupations of the d shells' natural orbitals, out of 1 for each spin, with U = 1.4 eV on Ti: Ti1, majority 0.29 × 2, 0.25, 0.16 × 2 and minority 0.29, 0.27, 0.23, 0.15, 0.14; Ti2, majority 0.81, 0.25, 0.22, 0.16, 0.12 and minority 0.23, 0.20, 0.12, 0.10, 0.08; Ti3, majority 0.90, 0.24, 0.21, 0.16, 0.12 and minority 0.21, 0.20, 0.11, 0.10, 0.08; Ti4, majority 0.89, 0.25, 0.20, 0.17, 0.12 and minority 0.22, 0.19, 0.11, 0.10, 0.08. Other sites are left out.", "The electrons with a U may settle in several states, and this is the lowest that a search found in this cell.", "Whether the band gap is direct is left open, since the calculated cell, of 98 atoms, is nearly 10 copies of a smaller one, whose bands it folds together."]}, "run_times": {"relaxation_and_ground_state": ["The learned potential PET-MAD, first guess at the structure, which DFT may not use (49 atoms): 26 s on 4 vCPUs (AMD EPYC).", "r²SCAN+U single point, 70 runs: from 23 s (49 atoms, 48 k-points, light settings) to 8.2 min (98 atoms, 64 k-points, spin-polarised) on 16 vCPUs (AMD EPYC), summing to 4.0 h.", "r²SCAN+U search for the lowest filling of the orbitals, 2 runs (spin-polarised, light settings): 3.0 min (98 atoms, 4 k-points) and 11 min (49 atoms, 9 k-points) on 16 vCPUs (AMD EPYC).", "r²SCAN+U single point (49 atoms, 30 k-points, spin-polarised): 23 min on 16 vCPUs (AMD EPYC).", "r²SCAN+U relaxation, 9 runs: from 69 s (49 atoms, 84 k-points, 2 steps) to 42 min (98 atoms, 20 k-points, spin-polarised, 35 steps) on 16 vCPUs (AMD EPYC), summing to 1.9 h.", "r²SCAN+U single point with band energies, 2 runs (98 atoms, 64 k-points, spin-polarised): 14 min (bands at 76 k-points) and 14 min (bands at 52 k-points) on 16 vCPUs (AMD EPYC).", "Together these used 112 vCPU-hours."]}}